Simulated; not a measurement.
{"formula": "C23H14N2", "space_group": "P2_1", "property": "relaxed structure and formation energy", "method": {"name": "r²SCAN+rVV10", "program": "dft", "known_error": "On molecular and organic crystals with hydrogen in our tests, none with a Hubbard U, it put 14 formation energies 0.1 eV per atom below their measured enthalpies, and made volumes 5% too small, on average. Its competing phases and elements may have used any of our builds. Put on one zero, their energies agreed within 0.13 meV per atom in nine of ten, but about one magnetic run in fifty ended in another state."}, "notes": ["The hull is built from a list of measured and predicted phases of these elements, in the same method. Most of those were relaxed by a learned potential and then loosely by DFT, which in a few left the potential's cell as it was.", "The formation energy leaves out zero-point energy, which matters with so much hydrogen.", "The cohesive energy is relative to free atoms, and not to free molecules.", "An organic compound can lie far above the hull and still keep, since its bonds change only over high barriers.", "The groups are judged by their atoms' distances, and leave out bonds to metals.", "A label such as C1 counts that element's sites, in the structure's order.", "The formation energy is relative to graphite, H₂ molecules and N₂ molecules.", "Our list of phases has no other structure of this formula, so none was compared."], "caution": "Some of these results are doubtful; see the notes after them.", "structure": {"cell": {"a": 12.999, "b": 3.752, "c": 15.272, "beta": 103.95}, "sites": [["C", "2a", 0.0009, 0, 0.3647], ["C", "2a", 0.0046, 0.9444, 0.2742], ["C", "2a", 0.0844, 0.9145, 0.4379], ["C", "2a", 0.0947, 0.794, 0.2573], ["C", "2a", 0.0994, 0.7057, 0.0898], ["C", "2a", 0.1388, 0.6866, 0.1829], ["C", "2a", 0.1625, 0.5881, 0.0343], ["C", "2a", 0.1757, 0.7589, 0.4217], ["C", "2a", 0.2426, 0.5432, 0.22], ["C", "2a", 0.2407, 0.9098, 0.7622], ["C", "2a", 0.2638, 0.4489, 0.0705], ["C", "2a", 0.2616, 0.5606, 0.3163], ["C", "2a", 0.277, 0.6215, 0.4678], ["C", "2a", 0.2787, 0.9239, 0.8542], ["C", "2a", 0.3043, 0.4249, 0.1628], ["C", "2a", 0.3013, 0.7518, 0.7071], ["C", "2a", 0.3192, 0.6109, 0.5644], ["C", "2a", 0.3284, 0.4998, 0.4014], ["C", "2a", 0.3787, 0.78, 0.8957], ["C", "2a", 0.4025, 0.606, 0.7493], ["C", "2a", 0.421, 0.4583, 0.601], ["C", "2a", 0.439, 0.6215, 0.844], ["C", "2a", 0.4614, 0.4537, 0.6921], ["H", "2a", 0.0212, 0.8136, 0.061], ["H", "2a", 0.0618, 0.5198, 0.7804], ["H", "2a", 0.0706, 0.6141, 0.6222], ["H", "2a", 0.0798, 0.9701, 0.5063], ["H", "2a", 0.1336, 0.607, 0.9616], ["H", "2a", 0.1649, 1.0257, 0.7292], ["H", "2a", 0.232, 0.0514, 0.8953], ["H", "2a", 0.3112, 0.3574, 0.0255], ["H", "2a", 0.3826, 0.3174, 0.1904], ["H", "2a", 0.4053, 0.3753, 0.4135], ["H", "2a", 0.4079, 0.7942, 0.9684], ["H", "2a", 0.4654, 0.3424, 0.5565], ["H", "2a", 0.4615, 0.8358, 0.279], ["H", "2a", 0.5152, 0.5023, 0.8753], ["N", "2a", 0.1722, 0.7111, 0.3321], ["N", "2a", 0.2611, 0.7495, 0.6166]], "relaxed_in": "r²SCAN+rVV10", "before_relaxation": {"source": "a measured one from the Crystallography Open Database", "space_group": "P2_1", "cell": {"a": 13.165, "b": 3.904, "c": 15.421, "beta": 104.04}, "sites": [["C", "2a", 0.0069, 0, 0.3662], ["C", "2a", 0.0102, 0.9451, 0.2772], ["C", "2a", 0.0887, 0.9141, 0.4385], ["C", "2a", 0.0975, 0.796, 0.2596], ["C", "2a", 0.1018, 0.7078, 0.0939], ["C", "2a", 0.1407, 0.6875, 0.1859], ["C", "2a", 0.1624, 0.5909, 0.0389], ["C", "2a", 0.1781, 0.7588, 0.4228], ["C", "2a", 0.242, 0.5444, 0.2223], ["C", "2a", 0.242, 0.9027, 0.7602], ["C", "2a", 0.2615, 0.4499, 0.0745], ["C", "2a", 0.2617, 0.5606, 0.3181], ["C", "2a", 0.2773, 0.6212, 0.4683], ["C", "2a", 0.2788, 0.9141, 0.851], ["C", "2a", 0.3015, 0.4256, 0.1652], ["C", "2a", 0.3021, 0.7483, 0.7064], ["C", "2a", 0.3189, 0.61, 0.5647], ["C", "2a", 0.3267, 0.501, 0.4023], ["C", "2a", 0.3763, 0.77, 0.8923], ["C", "2a", 0.4003, 0.6029, 0.748], ["C", "2a", 0.4186, 0.4582, 0.6016], ["C", "2a", 0.4356, 0.6175, 0.8421], ["C", "2a", 0.4576, 0.4543, 0.6913], ["H", "2a", 0.0357, 0.7989, 0.0699], ["H", "2a", 0.046, 0.5086, 0.7693], ["H", "2a", 0.0529, 0.5987, 0.6225], ["H", "2a", 0.0839, 0.9594, 0.4965], ["H", "2a", 0.1372, 0.6059, 0.9772], ["H", "2a", 0.1771, 0.9972, 0.7336], ["H", "2a", 0.2389, 0.0182, 0.8858], ["H", "2a", 0.3009, 0.3711, 0.0361], ["H", "2a", 0.3674, 0.3312, 0.1882], ["H", "2a", 0.3923, 0.3982, 0.4135], ["H", "2a", 0.4004, 0.7787, 0.9541], ["H", "2a", 0.4567, 0.3623, 0.5642], ["H", "2a", 0.4777, 0.8535, 0.2845], ["H", "2a", 0.4999, 0.5219, 0.8701], ["N", "2a", 0.1743, 0.712, 0.3339], ["N", "2a", 0.262, 0.7483, 0.6157]]}}, "values": {"formation_energy_eV_per_atom": 0.044, "energy_above_hull_meV_per_atom": 184, "cohesive_energy_eV_per_atom": 5.59, "band_gap_eV": 1.98, "gap_is_direct": false, "least_direct_gap_eV": 2.11, "density_g_per_cm3": 1.46, "volume_Å3_per_atom": 9.27, "magnetic_order": "none", "covalent_groups_of_non_metals_per_formula_unit": {"C23H14N2": 1}, "dimensions_of_bonding": 0, "is_polar": true, "nearest_neighbours_Å": {"C–H": 1.08, "C–N": 1.33, "C–C": 1.36}, "neighbours": {"C1, C2, C3, C5, C7, C10, C11, C14, C15, C18, C19, C21, C22 and C23": "1 H at 1.08 to 1.09 Å and 2 C at 1.36 to 1.43 Å (C–C–C 109 to 123°)", "C4, C8, C12, C16 and C17": "1 N at 1.33 to 1.37 Å and 2 C at 1.38 to 1.45 Å", "C6, C9, C13 and C20": "3 C at 1.39 to 1.45 Å", "H1, H2, H3, H4, H5, H6, H7, H8, H9, H10, H11, H12, H13 and H14": "1 C at 1.08 to 1.09 Å", "N1": "3 C (1 at 1.36 and 2 at 1.37 Å)", "N2": "2 C at 1.33 and 1.36 Å (119° apart)"}, "lowest_mixture_of_other_formulas": [{"formula": "C", "share_of_atoms": 0.538}, {"formula": "CH4", "space_group": "I-43m", "share_of_atoms": 0.256, "formation_energy_eV_per_atom": -0.258, "structure_is_from": "the Materials Project"}, {"formula": "NH3", "space_group": "P2_13", "share_of_atoms": 0.205, "formation_energy_eV_per_atom": -0.365, "structure_is_from": "the Materials Project"}], "energy_above_that_mixture_meV_per_atom": 184}, "measured": ["Measured at 298 K: a = 13.165 Å, b = 3.904 Å, c = 15.421 Å and β = 104.04° (Journal of the American Chemical Society, 2004; COD 4113362). The relaxed volume is 6.0% smaller. In the measured cell, the relaxed fractional coordinates put every atom but H within 0.08 Å of its measured place, and every H within 0.25 Å. A measured place of H is often rough, above all where it was found with X-rays, which hardly see H and put it too near the atom that it is bonded to."], "notes_on_the_results": {"notes": ["DFT reaches this structure both by itself and after a learned potential has taken the relaxation's first steps. No distortion of lower symmetry was looked for, except any that an order of spins or orbitals brings, so the crystal may be unstable against one.", "Its volume ends 6% smaller than in the measured structure from which it began. The calculation leaves out thermal and zero-point expansion.", "The strongest bonds, judged by their lengths, form separate C₂₃H₁₄N₂ groups, and the shortest contact between those is H–H at 2.19 Å. Between atoms other than H it is C–C at 3.37 Å.", "No moments survive from a start with parallel spins.", "The band gap is indirect, from the zone-boundary point k = (0.5, 0, 0) to the zone-boundary point k = (0, 0.5, 0.5). The least direct gap lies at the zone-boundary point k = (0, 0, 0.5). Here k is in the reciprocal axes of the conventional cell.", "In our tests on crystals of molecules, so narrow a gap in r²SCAN+rVV10 was typically 25 to 40% narrower than HSE06's, which may itself be too narrow."]}, "run_times": {"relaxation_and_ground_state": ["The learned potential PET-MAD, first guess at the structure, which DFT may not use (78 atoms): 40 s on 4 vCPUs (Intel Xeon).", "r²SCAN+rVV10 single point, 2 runs (78 atoms, 18 k-points, spin-polarised): 27 to 28 s each on 16 vCPUs (AMD EPYC).", "r²SCAN+rVV10 relaxation, 4 runs (78 atoms): from 16 s (18 k-points, 2 steps) to 1.8 min (18 k-points, 11 steps) on 16 vCPUs, summing to 3.5 min.", "r²SCAN+rVV10 single point with band energies, 3 runs (78 atoms, 18 k-points): from 23 s (bands at 11 k-points) to 35 s (bands at 40 k-points) on 16 vCPUs (AMD EPYC), summing to 91 s.", "Together these used 97 vCPU-minutes."]}}